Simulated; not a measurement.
{"property": "adsorption energy", "adsorbate": "pyridine", "adsorbate_name": "pyridine", "adsorbate_formula": "C5H5N", "surface": "Ir(111), with a quarter layer of O in fcc hollows (2×2)", "series": ["Adsorption of aromatic rings on Ir(111), with a quarter layer of O in fcc hollows (2×2), changing the ring", "Adsorption of pyridine on metals with adsorbed O, changing the metal, with its usual cover of O"], "definition": "The energy of the slab with one adsorbate, less those of the relaxed clean slab and the free adsorbate, so that a negative one means binding. It has no zero-point, thermal or spin–orbit term.", "method": "Plane-wave PAW DFT, with a dipole correction and Gaussian smearing of 0.2 eV, extrapolated to none. r²SCAN+rVV10 relaxed the slabs at a cutoff of 570 eV with a shifted 2×2 mesh, and their energies are single points with a shifted 3×3 mesh. rev-vdW-DF2 and vdW-DF2 each relaxed the lowest structure and its references again, with no search of its own (so a looser form may be lower in it) and with the slab scaled to its own lattice, at 510 eV (570 for vdW-DF2). The free adsorbate is in a box, at Γ with 0.01 eV of smearing, relaxed from a conformer that the learned potential OrbMol chose. The DFT code's cutoffs are the middle of a smooth edge, and its single points have its search for lower electronic states. The slab's runs have no spin.", "slab": "The slab was cut from the bulk crystal, with 4 atomic layers. The lowest 2 are held at the bulk's places. Its cell has 64 Ir and 4 O, and one adsorbate on one side, which is 0.98 per nm².", "search": "The learned potential PET-MAD with D3 and another learned potential proposed poses from 240 starts and 64 further moves. DFT took a few steps in 13 trials, and went on to relax 5. The search was for the whole molecule, and didn't look for its reactions, whose products may lie much lower. Starts were put in contact, so a barrier may lie between the gas and a structure here.", "known_errors": "This sort of face wasn't checked against measurements. On others r²SCAN+rVV10 mostly bound small adsorbates too strongly, with mean errors of 23% for atoms, radicals and CO on bare metals, 31% for other molecules there and 41% on bare conducting compounds. Against the RPA on its own structures, on Cu, Ru, Mo and TiN, r²SCAN+rVV10 bound molecules more strongly by 0.42 eV on average (44%, in 38 cases), and atoms and radicals by 0.45 eV (12%, in 17). rev-vdW-DF2 did so by 21% and 13%. In 70 random cases, two searches that were at least as thorough as this one differed by over 0.05 eV in five (by up to 1.2 eV, or about 50%), and in a sixth only one of them found a minimum with the molecule whole. So a lower structure is missed in a few per cent or more. In 25 cases, 1.3 to 2 times the area moved the energy by 0.02 eV on average (1%), and 0.19 at most. On ten metallic faces two more held layers moved CO's and O's energies by 0.06 eV on average (2%), and by 0.13 at most. ", "adsorption_energy_eV": {"r²SCAN+rVV10": -1.72, "rev-vdW-DF2": -1.51, "vdW-DF2": -1.12}, "agreement": "The 3 functionals agree on the sign. They span 0.60 eV, or 35% of r²SCAN+rVV10's value.", "lower_product_from_another_start": {"about": "So in r²SCAN+rVV10 the whole adsorbate is at best metastable. The barrier to this wasn't calculated and may be high, and other products may lie lower.", "binding": "It is split into C5H4N (bonded to the surface's Ir and O) and H (bonded to the surface's Ir). Within the adsorbate 1 C–H bond opened. Within the slab 2 Ir–O bonds opened.", "energy_from_the_same_zero_eV": {"r²SCAN+rVV10": -2.43, "rev-vdW-DF2": -2.15, "vdW-DF2": -1.26}}, "log10_of_the_desorption_rate_per_s": {"about": "Only an estimate, which takes the binding energy for the barrier. Its prefactor of 1e16 per second is assumed, and could be off by two or three powers of ten. Each 0.1 eV of error in the energy is about another, and r²SCAN+rVV10 mostly binds too strongly, so the true rate is probably higher, and may lie outside the range. A reaction may come first.", "150 °C": {"r²SCAN+rVV10": -4, "range_over_the_functionals": [-4, 3]}, "300 °C": {"r²SCAN+rVV10": 1, "range_over_the_functionals": [1, 6]}}, "in_r²SCAN+rVV10": {"geometry": {"about": "A bond here is a distance within 0.4 Å of the sum of two covalent radii, or 0.3 Å with H.", "binding": "Its N is bonded to 1 Ir of the surface.", "bonds_to_the_surface": {"adsorbate N (which had bonds to 2 C) to surface Ir": {"ang": [2.13], "bond_index_ICOBI": [0.42]}}, "height_of_its_lowest_N_over_the_outermost_O_ang": 1.02, "its_most_changed_bonds_free_and_adsorbed_ang": {"C–N": [[1.334, 1.348], [1.334, 1.348]]}, "angles_free_and_adsorbed_deg": {"at its bonded N": [[117.1], [117.0]]}, "largest_move_in_the_slab_but_for_H_ang": {"Ir": 0.17}, "shortest_distance_to_its_periodic_images_ang": 6.54}, "parts_of_the_energy_eV": {"straining_the_slab": 0.21, "straining_the_adsorbate": 0.03, "joining_the_two_in_those_shapes": -1.96}, "rVV10's_term_within_the_whole_eV": -0.47, "bader_charges_e": {"net_on_the_adsorbate's_atoms": 0.18, "at_its_closest_bonds_before_and_after": {"adsorbate N (which had bonds to 2 C)": [-1.24, -1.25], "surface Ir": [-0.06, 0.15]}}, "dipole_of_the_free_adsorbate_debye": 2.27, "work_function_clean_and_covered_eV": [5.76, 4.16], "d_band_centre_of_the_clean_site_from_the_fermi_level_eV": {"Ir": -2.27}, "other_relaxed_structures": [{"binding": "Its N is bonded to 1 Ir of the surface; 1 of its C is bonded to 1 O of the surface; 4 of its C are each bonded to 1 Ir of the surface. Within the slab 2 Ir–O bonds opened.", "closest_bonds": ["adsorbate N (which had bonds to 2 C) to surface Ir (which had 1 O among its neighbours), 2.06 Å", "adsorbate C (which had bonds to 1 C, 1 H and 1 N) to surface O (which had bonds to 3 Ir), 1.37 Å"], "energy_from_the_same_zero_eV": -1.58}], "structure": {"about": "In Å, from the slab's nearest atom, with z along the outward normal.", "cell_ang": [[10.844, 0.0, 0.0], [-5.422, 9.391, 0.0], [0.0, 0.0, 29.0]], "adsorbate": ["C -0.52 0.30 4.90", "C 0.17 1.27 4.19", "C 0.33 1.14 2.82", "N -0.15 0.09 2.13", "C -0.81 -0.86 2.82", "C -1.01 -0.78 4.19", "H -0.66 0.38 5.97", "H 0.58 2.15 4.67", "H 0.86 1.89 2.26", "H -1.20 -1.69 2.26", "H -1.56 -1.58 4.68"], "nearest_atoms_of_the_slab": ["Ir 0.00 0.00 0.00", "O 0.02 -3.16 1.10", "O 2.75 1.56 1.10", "Ir 1.33 2.38 -0.14", "Ir -1.40 -2.34 -0.14", "O -2.70 1.56 1.11", "Ir -1.29 2.39 -0.11", "Ir -2.72 -0.07 -0.11", "Ir 1.43 -2.33 -0.10", "Ir 2.73 -0.07 -0.10", "Ir 0.02 4.63 -0.10", "Ir -4.00 -2.33 -0.10"]}}, "as_the_other_functionals_relaxed_it": {"rev-vdW-DF2": {"lattice_longer_by_percent": 0.6, "bond_from_its_N_to_Ir_ang": 2.15}, "vdW-DF2": {"lattice_longer_by_percent": 4.0, "bond_from_its_N_to_Ir_ang": 2.25}}, "orbital_levels_from_the_vacuum_eV": {"about": "An empty level within 1.2 eV of the vacuum is left out.", "r²SCAN+rVV10": {"free_adsorbate": {"highest_filled": -6.22, "lowest_empty": -1.66}}}, "runs_below": "They are those on the slab with its adsorbate, and any that ran out of memory. The references' had like inputs, and are left out with their warnings. The first steps were stopped after six on purpose, which the DFT code can call a failure.", "run_times": ["relaxations with a learned potential, and not DFT (79 atoms): 8 s on one shared H100.", "search for poses with the learned potential PET-MAD-S 1.6.0 and D3 (79 atoms): 817 s on 16 vCPUs (Intel Xeon).", "r²SCAN+rVV10 first steps from several poses in the DFT code, 4 runs (79 atoms): 403 to 2,610 s each on 8 vCPUs (AMD EPYC, Intel Xeon).", "r²SCAN+rVV10 relaxation, 5 runs (79 atoms): 251 to 501 s each on 8 vCPUs (AMD EPYC, Intel Xeon).", "r²SCAN+rVV10 single point, 4 runs (79 atoms): 355 to 1,580 s each on 8 vCPUs (AMD EPYC, Intel Xeon).", "rev-vdW-DF2 relaxation, 2 runs (79 atoms): 195 to 876 s each on 8 vCPUs (AMD EPYC, Intel Xeon).", "rev-vdW-DF2 single point, 2 runs (79 atoms): 113 to 124 s each on 8 vCPUs (AMD EPYC).", "vdW-DF2 relaxation, 2 runs (79 atoms): 280 to 708 s each on 8 vCPUs (AMD EPYC).", "vdW-DF2 single point, 2 runs (79 atoms): 122 to 139 s each on 16 vCPUs (Intel Xeon)."]}